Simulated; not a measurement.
{"formula": "SrCa2Pd2", "space_group": "C2/c", "property": "plasma frequency and Fermi velocity", "method": {"name": "r²SCAN", "program": "The DFT code and BoltzTraP2 26.3.1", "known_error": "In our tests on 28 metals, its plasma frequencies missed the measured ones by 13% in the median and were mostly too high, most of all in the magnets Fe and FeSn, at 1.7 and 2.6 times the measured."}, "notes": ["BoltzTraP2 interpolated the bands from 1507 irreducible k-points. The sums over the Fermi surface are at 300 K, without spin–orbit coupling. The plasma frequency is Drude's, unscreened. All electrons are taken to have one mean free path λ, which isn't calculated. Correlations that make electrons heavier are left out."], "structure": {"cell": {"a": 13.365, "b": 6.3, "c": 8.206, "beta": 122.75}, "sites": [["Sr", "4e", 0, 0.1376, 0.25], ["Ca", "8f", 0.1971, 0.3934, 0.7848], ["Pd", "8f", 0.0617, 0.3294, 0.9573]], "relaxed_in": "r²SCAN", "starting_structure": "a calculated one from the Alexandria database"}, "values": {"plasma_frequency_eV": 2.78, "rms_fermi_velocity_1e5_m_per_s": 4.21, "resistivity_times_mean_free_path_1e-16_ohm_m2": 28.4, "lowest_plasma_frequency_eV": 2.33, "highest_plasma_frequency_eV": 3.07, "resistivity_times_mean_free_path_along_best_axis_1e-16_ohm_m2": 23.6, "resistivity_times_mean_free_path_along_worst_axis_1e-16_ohm_m2": 39.7}, "ground_state": {"method": "r²SCAN", "program": "dft", "energy_above_hull_meV_per_atom": 77, "magnetic_order": "none"}, "notes_on_the_results": {"notes": ["The plasma frequency is 3.07 eV normal to the ab plane, 2.89 along b and 2.33 along a, with a root mean square of 2.78. On their own k-mesh, these sums have 0.49 states per eV and atom at the Fermi level.", "The resistivity times λ is 23.6 × 10⁻¹⁶ Ω m² normal to the ab plane, 26.4 along b and 39.7 along a, with a harmonic mean of 28.4."]}, "run_times": {"this_property": ["r²SCAN single point with band energies, 8 runs (10 atoms, 160 k-points): from 15 s (bands at 554 k-points) to 33 s (bands at 320 k-points) on 16 vCPUs, summing to 3.1 min.", "BoltzTraP2, band interpolation and Boltzmann transport, 4 runs (10 atoms): from 3 s (6 bands, 216 irreducible k-points) to 11 s (6 bands, 1,507 irreducible k-points) on 4 vCPUs (Intel Xeon), summing to 22 s.", "Together these used 51 vCPU-minutes."]}}